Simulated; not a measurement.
{"formula": "GeTe", "space_group": "R3m", "property": "relaxed structure and ground state", "method": {"name": "LAK", "program": "VASP 6.6.1", "in_general": "The crystal is relaxed with density functional theory in VASP, a plane-wave PAW code, using LAK, a meta-GGA functional, with spin. DFT starts from a learned potential's guess (PET-MAD or PET-OMat) where that lies near the starting structure, and from the starting structure too where the guess goes far. A few collinear magnetic orders are tried wherever a moment survives, and the relaxation keeps the starting symmetry unless such an order lowers it. All this is at 0 K, for perfectly ordered crystals, without zero-point energy, spin–orbit coupling, a Hubbard U or long-range dispersion forces. VASP gives the energies, forces and stresses, and our own optimiser moves the atoms and the cell, with the stress corrected for the finite cutoff.", "caveats": ["Spin–orbit coupling, which is left out, may narrow or close this gap. In our tests on 257 tellurides, pooled over methods from PBE and r²SCAN to hybrids and G₀W₀, it took 0.2 eV off the gap in the median, and up to 0.6."]}, "structure": {"cell": {"a": 4.195, "c": 12.924}, "sites": [["Ge", "3a", 0, 0, 0], ["Te", "3a", 0, 0, 0.4457]], "relaxed_in": "LAK", "starting_structure": "a calculated one from the Materials Project", "before_relaxation": {"space_group": "R3m", "cell": {"a": 4.189, "c": 11.037}, "sites": [["Ge", "3a", 0, 0, 0], ["Te", "3a", 0, 0, 0.4634]]}}, "values": {"volume_Å3_per_atom": 32.83, "density_g_per_cm3": 5.06, "formation_energy_eV_per_atom": 0.027, "band_gap_eV": 0.47, "least_direct_gap_eV": 1.16, "magnetic_order": "none"}, "notes_on_the_results": {"notes": ["Relaxed GeTe: space group R3m, 2 atoms in the primitive cell, 32.83 Å³ per atom, 5.06 g/cm³", "Neighbours: Ge has 3 Te at 2.82 Å [GeTe₃ trigonal pyramid]. Te has 3 Ge at 2.82 Å.", "The strongest bonds, judged by their lengths, form layers, and the shortest contact between those is Ge–Te at 3.74 Å.", "Formation energy: 0.027 eV per atom, from Ge (space group Fd-3m) and trigonal Te (space group P3_121).", "Magnetism: no moments survive from a start with parallel spins.", "Band gap (LAK): 0.47 eV, indirect, from a point near k = (0.05, 0.05, 1.5) to a point near k = (0.4, 0, 0.5). The least direct gap is 1.16 eV, at a point near k = (0.11, 0, 1.14). Spin–orbit coupling, which is left out, may narrow or close this gap. In our tests on 257 tellurides, pooled over methods from PBE and r²SCAN to hybrids and G₀W₀, it took 0.2 eV off the gap in the median, and up to 0.6. Here k is in the reciprocal axes of the conventional cell."]}, "run_times": {"this_calculation": ["VASP, LAK single point (2 atoms, 108 k-points, spin-polarised, light settings): 24 s on 4 vCPUs (AMD EPYC).", "The learned potential PET-OMat, finite-difference Hessian to precondition DFT's relaxation, 3 runs (2 atoms): 8 to 10 s each on 4 vCPUs, summing to 27 s.", "VASP, LAK relaxation, 3 runs (2 atoms): from 68 s (108 k-points, 3 steps) to 2.1 min (108 k-points, 8 steps) on 4 vCPUs (AMD EPYC), summing to 5.2 min.", "VASP, LAK single point with band energies (2 atoms, 7×7×7 k-mesh, bands at 383 k-points): 3.1 min on 4 vCPUs (AMD EPYC).", "Together these used 37 vCPU-minutes."]}}